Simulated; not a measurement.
{"formula": "Ba2InSn2", "space_group": "C2/m", "property": "orbital make-up of the electronic states", "method": {"name": "r²SCAN, with Löwdin's projections of the states", "program": "our DFT code", "known_error": "In our tests on 61 crystals, our DFT code and VASP agreed within 0.05 eV on a centre and 1 point on a share nine times in ten, but another choice of orbitals often changes a share by 10 to 60% of itself, and typically moves a centre by 0.1 eV, or by 0.3 for an early metal's d and 0.7 for a metal's p."}, "notes": ["Our DFT code projects the states on free atoms' orbitals, made orthogonal by Löwdin's method, and our own script averages over energy, so counts and shares are approximate.", "A shell's centre is the mean energy of the middle 80% of its filled states, over all its element's atoms, and its marks are the means around their 10% and 90% points. Its count includes its share of the bonds, so a formally empty shell has one too.", "Energies are from the Fermi level, and states are counted down to −17 eV. A shell may have gaps between its marks, so its centre is a mean and needn't be a level. Weight in a distant band can pull a mark far out, and the centre too.", "Densities of states are of both spins, and are converged to about 5%, except beside narrow peaks and in dips. Those at the Fermi level are averaged over about 0.1 eV, so beside a steep edge they take in its tail.", "The rest of the states lies in shells that aren't named, such as most elements' outer s, or in no orbital, as between the atoms. Most metals' empty p shells aren't projected on, so their neighbours' counts and shares take in part of that weight.", "The empty d shell of Ba is projected on for the shares, and not for the counts.", "The d shell of Ba is wide enough to take in part of the neighbours' states, so its weight at the Fermi level can be too high.", "These states are calculated without spin–orbit coupling, which would split Ba 5p, In 5p and Sn 5p."], "values": {"filled_shells": {"Ba 5p": {"electrons_per_atom": 6.0, "centre_eV": -14.22, "lower_mark_eV": -14.5, "upper_mark_eV": -14.0}, "In 5s": {"electrons_per_atom": 1.3, "centre_eV": -5.82, "lower_mark_eV": -8.6, "upper_mark_eV": -3.1}, "In 5p": {"electrons_per_atom": 2.3, "centre_eV": -3.06, "lower_mark_eV": -8.4, "upper_mark_eV": -0.9}, "Sn 5s": {"electrons_per_atom": 1.6, "centre_eV": -7.05, "lower_mark_eV": -8.5, "upper_mark_eV": -3.7}, "Sn 5p": {"electrons_per_atom": 3.4, "centre_eV": -1.9, "lower_mark_eV": -5.4, "upper_mark_eV": -0.6}}, "states_at_the_fermi_level_per_eV_per_atom": 0.17, "mean_states_per_eV_per_atom_in_ranges_from_the_fermi_level": {"−1.5 to 0 eV": 0.57, "−0.3 to 0 eV": 0.29, "0 to 0.3 eV": 0.24, "0 to 1.5 eV": 0.62}, "shares_at_the_fermi_level_percent": {"Ba 5d": 41, "Sn 5p": 39, "In 5p": 9, "Sn 5s": 3, "In 5s": 2, "the rest": 5}, "states_at_the_fermi_level_per_eV_per_atom_of_its_element": {"Ba 5d": 0.17, "In 5s": 0.019, "In 5p": 0.074, "Sn 5s": 0.012, "Sn 5p": 0.16}}, "structure": {"cell": {"a": 13.126, "b": 5.087, "c": 12.117, "beta": 117.13}, "sites": [["Ba", "4i", 0.0015, 0, 0.1657], ["Ba", "4i", 0.1801, 0, 0.6069], ["In", "4i", 0.3029, 0, 0.1523], ["Sn", "4i", 0.3377, 0, 0.9252], ["Sn", "4i", 0.4737, 0, 0.6095]], "relaxed_in": "r²SCAN", "starting_structure": "a calculated one from the Alexandria database"}, "ground_state": {"method": "r²SCAN", "program": "our DFT code", "energy_above_hull_meV_per_atom": 34, "magnetic_order": "none"}, "notes_on_the_results": {"notes": ["Within 1.5 eV of the Fermi level the density of states, per eV and atom and averaged over about 0.1 eV, is highest (0.96) at −1.45 eV. It stays above half of that from −2.53 to −0.68 eV, which reaches beyond those 1.5 eV. Within 1.5 eV of the Fermi level it is lowest (0.16) at +0.05 eV."]}, "run_times": {"this_property": ["Our DFT code, r²SCAN single point with density of states, 2 runs (10 atoms, 8×8×8 k-mesh, 14×14×14 k-mesh for the density of states): 2.2 to 2.3 min each on 16 vCPUs (AMD EPYC).", "Of these, the runs added for the analysis of the shells (methods run: r²SCAN) used 36 vCPU-minutes.", "Of these, the runs added for the analysis of the Fermi level (methods run: r²SCAN) used 36 vCPU-minutes.", "A calculation may also rest on runs that weren't added for it."]}}